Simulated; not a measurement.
{"formula": "Y2Ni4Ga3", "space_group": "Cmce", "property": "optical response and colour of a metal", "method": {"name": "r²SCAN", "program": "dft", "known_error": "In our tests on 21 metals, its reflectance near 633 nm missed the measured one by 4 percentage points in the median, but by 19 to 28 in copper, TiN and AuAl₂, and in an earlier test by 38 in VN."}, "notes": ["The spectrum is that of independent particles, without local fields or spin–orbit coupling. The free electrons' damping isn't calculated, but taken as 0.1 eV. The transitions between bands are smeared by 0.1 eV, and their lifetimes, which would smooth peaks and dips, are left out.", "A reflectance is a flat surface's at normal incidence, and the colour is that of its mirror reflection in daylight. They and ε are means over polarisations. The film is free-standing and has that mean ε, and the sunlight is AM1.5G. The sphere is far smaller than the wavelength, and a value for a range is a mean over photon energy.", "The lowest plasmon is taken as the first energy at which ε₁ rises through zero with an ε₂ under 2, or under 5 if that zero is sharp. The strongest peak of energy loss can lie far higher. Over 8 eV ε₁ often grazes zero, so the plasmon can be many eV wide, and another zero could have counted. Its energy hasn't been tested against measurement."], "values": {"unscreened_plasma_energy_of_free_electrons_eV": 3.42, "least_unscreened_plasma_energy_over_polarisations_eV": 3.16, "polarisation_of_plasmon_and_onset": "along b", "lowest_plasmon_eV": 14.66, "interband_onset_eV": null, "reflectance_percent": {"450 nm": 48, "550 nm": 55, "633 nm": 58, "650 nm": 58}, "permittivity_at_633_nm": {"ε1": -4.3, "ε2": 19}, "interband_ε2": {"0.5 eV": 77, "0.75 eV": 55, "1 eV": 38, "1.25 eV": 27, "1.5 eV": 23, "2 eV": 18, "3 eV": 12, "5 eV": 6.8}, "plasmonic_quality_−ε1/ε2_at_633_nm": 0.23, "colour_CIELAB": {"L*": 79, "a*": 0, "b*": 7, "C*": 7}, "sunlight_absorbed_by_an_opaque_piece_percent": 39, "daylight_through_a_10_nm_film_percent": 27, "width_of_hyperbolic_range_eV": 0.0, "absorption_of_a_small_sphere_in_water_um2_per_um3": {"400 to 700 nm": 19, "700 to 1350 nm": 5.3}, "mean_interband_ε2_from_800_to_2500_nm": 41}, "structure": {"cell": {"a": 5.339, "b": 14.87, "c": 7.018}, "sites": [["Y", "8f", 0, 0.1063, 0.4146], ["Ni", "8e", 0.25, 0.4299, 0.25], ["Ni", "8f", 0, 0.1736, 0.0097], ["Ga", "4a", 0, 0, 0], ["Ga", "8e", 0.25, 0.2662, 0.25]], "relaxed_in": "r²SCAN", "starting_structure": "a calculated one from the Alexandria database"}, "ground_state": {"method": "r²SCAN", "program": "dft", "energy_above_hull_meV_per_atom": 50, "magnetic_order": "none"}, "notes_on_the_results": {"notes": ["The free electrons' plasma energy is 3.42 eV (3.2 along a, 3.8 along b and 3.2 along c). The plasmon is given for light polarised along b, where the crystal conducts best. That polarisation's ε₁ first rises through zero at 2.85 eV, but with an ε₂ of 11 that is too damped to count as a plasmon. The lowest zero that is sharp, or has little loss, is the plasmon at 14.66 eV.", "For light polarised along b, the ε₂ of the transitions between bands is already over 1 at 0.3 eV, the lowest energy that is looked at, so no onset is given. A clear window, in which it stays under 1 just above the plasmon, is looked for only where the plasmon lies under 5 eV.", "At 633 nm, depending on the polarisation, it reflects 56% along a, 60% along b and 57% along c, a contrast of 4 points.", "The absorption of a small sphere of it in water has no strong, clear peak between 0.5 and 5 eV, but rises to 68 μm² per μm³ by 5 eV. The sphere's plasmon needs ε₁ near −3.5 and a small ε₂.", "From 5.07 eV to 5.36 eV, ε₁ is negative for one polarisation and positive for another, and that is the widest of several such stretches. But to count as hyperbolic it has to be larger in size than ε₂ in both, and no such range is 0.05 eV wide. Within that stretch it comes nearest at 5.28 eV, where ε is −0.96 + 7.1i along a, 0.18 + 6.8i along b and −1.6 + 7.4i along c."]}, "run_times": {"this_property": ["r²SCAN single point with independent-particle optics (18 atoms, 216 k-points, 108-point k-mesh for the optics, 279 bands, k·p interpolation between the k-points): 56 s on 16 vCPUs (AMD EPYC)."]}}